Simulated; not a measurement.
{"formula": "AuSn4As2", "space_group": "P-1", "property": "Mössbauer parameters", "of": {"nucleus": "119Sn"}, "method": {"name": "r²SCAN+rVV10", "program": "dft", "known_error": "In our tests its isomer shifts missed 27 measured ones by 0.12 mm/s on average, and its splittings were typically a quarter off, and too large for tin(II)."}, "notes": ["The parameters are for atoms at rest. Velocities are for the γ ray of 23.87 keV. The splitting has the sign of eQVzz, for the excited level's tabulated quadrupole moment Q of −132 mb (Stone, IAEA, INDC(NDS)-0833, 2021). A site's number counts its element's sites in the structure's order.", "The isomer shift is against CaSnO₃ or SnO₂, from the density at the nucleus by a straight line that is fitted to the measured shifts of 27 sites. How well it ranks similar crystals hasn't been tested.", "Spin–orbit coupling is left out, which can move the gradients at and beside Au and Sn. In our tests it moved some heavy elements' by next to nothing, and Bi's in Bi₂Se₃ by over half."], "values": {"sites": {"Sn1": {"isomer_shift_mm_per_s": 2.58, "quadrupole_splitting_mm_per_s": 0.55, "Vzz_1e21_V_per_m2": -6.28, "asymmetry": 0.56, "Vzz_axis": "at 35° to its shortest bond (to As)"}, "Sn2": {"isomer_shift_mm_per_s": 2.6, "quadrupole_splitting_mm_per_s": -0.97, "Vzz_1e21_V_per_m2": 11.0, "asymmetry": 0.61, "Vzz_axis": "at 55° to its shortest bond (to As)"}}, "mean_isomer_shift_mm_per_s": 2.59}, "structure": {"cell": {"a": 4.255, "b": 6.599, "c": 6.951, "alpha": 102.98, "beta": 99.07, "gamma": 106.59}, "sites": [["Au", "1a", 0, 0, 0], ["Sn", "2i", 0.1568, 0.2034, 0.4165], ["Sn", "2i", 0.3805, 0.7058, 0.9971], ["As", "2i", 0.1916, 0.6072, 0.3331]], "relaxed_in": "r²SCAN+rVV10", "starting_structure": "a calculated one from the Alexandria database"}, "ground_state": {"method": "r²SCAN+rVV10", "program": "dft", "energy_above_hull_meV_per_atom": 102, "magnetic_order": "none"}, "notes_on_the_results": {"notes": ["By Löwdin's projections, Sn1's valence shell holds 1.62 s and 2.27 p electrons, of which the p orbital along the axis of Vzz holds 0.83 electrons, and the two across it 0.72 each on average; Sn2's valence shell holds 1.66 s and 2.35 p electrons, of which the p orbital along the axis of Vzz holds 0.67 electrons, and the two across it 0.84 each on average. These counts move charge from anions to cations, so they compare only between sites with like neighbours, and to about 0.03 electron. In our tests an imbalance of under 0.2 electron followed the gradient poorly. In a few test crystals an s electron was worth about +3.6 mm/s of shift, and a p electron −0.4."]}, "run_times": {"this_property": ["r²SCAN+rVV10 single point with electric field gradients, 2 runs (7 atoms): 24 s (1,200 k-points) and 53 s (2,470 k-points) on 16 vCPUs (AMD EPYC).", "r²SCAN+rVV10 single point (7 atoms, 576 k-points): 22 s on 16 vCPUs (AMD EPYC).", "Together these used 26 vCPU-minutes."]}}